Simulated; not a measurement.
{"step": "AlH2Cl* → AlHCl* + H*", "face": "NiAl(110)", "about": "Part of a network of reactions for the thermal atomic layer deposition of NiAl on itself. The slab was cut from the crystal at rev-vdW-DF2's lattice (a = 2.881 Å), and is 6.2 Å thick, with its lowest 50% of atoms held and Al and Ni outermost. In rev-vdW-DF2 it had the lowest surface energy of 8 endings of 5 low-index faces that aren't polar, each in its smallest cell, at chemical potentials midway between those of the film's equilibria with its two neighbouring solids. In rev-vdW-DF2's tests of this slab with Cl, CO and an adatom, a finer k-mesh than the energies' moved an energy of adsorption by up to 0.02 eV (1.2%), a wider cell (where the site was the same) by 0.01 eV (1.1%), and more held layers by 0.04 eV (2.9%), where the percentages are of those energies' mean size.", "method": "Plane-wave PAW DFT in our DFT code. rev-vdW-DF2 made the structures and vibrations, from starts that learned potentials proposed, and r²SCAN+rVV10, optB88-vdW and RPBE are single points on those structures. optB88-vdW is close kin to rev-vdW-DF2, so their agreement shows little, and RPBE has no dispersion, so it binds large fragments too weakly. A star marks what is adsorbed. Each fragment is alone in its cell on a clean face, where a film that grows is crowded and rough. Energies are electronic, with no zero-point energy unless they say so. The slab is Al32Ni32, with its lowest 32 atoms held, in a cell of 0.94 nm² by 22.5 Å, with a dipole correction. Its k-mesh is 2×2 shifted for structures and 3×3 for energies, which are extrapolated from a Gaussian smearing of 0.2 eV. Each energy had a search for lower electronic states. rev-vdW-DF2's also tested for a magnet, and the other methods have spin only where it found one. Wavenumbers are with the slab held still, so by the reduced mass the stretch of a bond to one of its atoms is too low, by up to about half where that atom is much the lighter. Reactants and products are each at their lowest found, and apart, from runs that aren't among those timed here. Free molecules and solids were relaxed in rev-vdW-DF2 too, in cells and meshes of their own, and each method has one cutoff for them and the slab. Atoms count as bonded within 1.22 times the sum of their covalent radii plus 0.1 Å, and hollows of different stacking aren't told apart.", "search": "The learned potential PET-MAD began 18 scans and 40 guesses with the bonds half made, and refined the lowest, which it also tried at 24 other places. Another learned potential climbed from 32 copies of the lowest tops. DFT tried 3 of the lowest paths, and a lower one may exist. Moves between sites and conformers are taken to be faster than the step. One calculator jumped between all these structures, which is the likely cause of any warning on its trajectory's energy.", "known_errors": ["Against 15 barriers of small molecules on Ru, Rh, Ir and NiAl, derived from measurements (three are those of functionals that match molecular beams, one of them RPBE), the mean absolute error was 0.41 eV (46% of the mean size) in rev-vdW-DF2, 0.50 (55%) in r²SCAN+rVV10, 0.35 (39%) in optB88-vdW and 0.16 (18%) in RPBE. On average rev-vdW-DF2 put the 7 from the gas 0.56 eV (77%) too low, the 5 splittings on the surface 0.29 eV (31%) too low and the 3 recombinations 0.28 eV (22%) too high. In rev-vdW-DF2, 29 differences between them of over 0.2 eV (0.87 on average) were 58% off, and 86% had the right sign. So rev-vdW-DF2 missed our pass mark (0.2 eV and 25%, with differences under 50% off and 85% right in sign). RPBE met it. Trends between faces are barely tested. No measured case had a halogen, a precursor or a large ligand, or was on Mo or a silicide.", "In all 26 whole reactions that were checked against tabulated enthalpies (of metal halides, carbonyls and RuO₄), all four methods put the way from the gaseous precursor to the film too far uphill, by a mean 1.6 to 1.9 eV a molecule (47% to 57% of the mean size). Their spread doesn't show this error, and how it's shared among the steps is unknown.", "A random 162 steps were searched again on PET-MAD alone, about three times as hard and from another seed. In rev-vdW-DF2 its top was over 0.1 eV lower (about 14% of a typical barrier) in 24, and that much higher in 11. Only 10 of the lower ones were converged saddles that lead to the products, and those were at most 0.5 eV lower.", "As a test of the program alone, VASP made r²SCAN+rVV10 single points on the same structures for 1099 steps of smaller fragments without spin. Its barriers differed from our DFT code's by a mean 0.004 eV (0.6% of their mean size), and by at most 0.03."], "outcome": "The top is a saddle that was converged on DFT's forces, with a negative curvature along its mode. DFT relaxations from its two sides gave the structures before and after it. Those could stop at 0.05 eV/Å, so either may be a shelf and no true minimum.", "top_above_the_reactants_eV": {"rev-vdW-DF2": 0.02, "r²SCAN+rVV10": -0.04, "optB88-vdW": 0.1, "RPBE": -0.01, "range": "0.14 eV, of values near zero (0.14 eV without RPBE)"}, "top_above_the_free_molecule_eV": {"rev-vdW-DF2": -1.95, "r²SCAN+rVV10": -2.42, "optB88-vdW": -1.79, "RPBE": -1.42, "range": "1.00 eV, 53% of their mean size (0.63 eV without RPBE)", "signs": "agree"}, "reaction_energy_eV": {"rev-vdW-DF2": -0.23, "r²SCAN+rVV10": -0.33, "optB88-vdW": -0.15, "RPBE": -0.25, "range": "0.18 eV, 75% of their mean size (0.18 eV without RPBE)", "signs": "agree"}, "rates": {"about": "By transition-state theory, at kT/h over the highest in free energy of the top and the two sides, with no tunnelling, diffusion or count of equivalent paths. Where two fragments meet, a constant is per site, and is to be multiplied by both coverages. The adsorbate's atoms vibrate harmonically on a rigid slab, with imaginary modes and those under 50 cm⁻¹ raised to that, which understates the entropy of what is loosely bound.", "°C": [200, 300, 400], "forward": "In every method its free energy only falls, so it's at the theory's ceiling of kT/h, about 1e13 per s.", "backward": {"rev-vdW-DF2_zero_point_change_to_the_top_eV": -0.04, "rev-vdW-DF2_prefactor_over_the_top_at_300_°C_per_s": "1.3e+13", "log10_rate_constant_per_s": {"rev-vdW-DF2": [9.9, 10.5, 10.9], "r²SCAN+rVV10": [8.9, 9.7, 10.2], "optB88-vdW": [10.8, 11.2, 11.5], "RPBE": [9.7, 10.3, 10.7], "range": [1.9, 1.5, 1.3], "range_without_RPBE": [1.9, 1.5, 1.3]}}, "from_the_gas": {"about": "Of an ideal gas that is trapped at every collision, and then either leaves or takes this step, on 15 sites a nm².", "collisions_per_site_and_s_at_10_Pa": [10000.0, 9100.0, 8400.0], "log10_chance_per_collision": {"rev-vdW-DF2": [0.0, 0.0, 0.0], "r²SCAN+rVV10": [0.0, 0.0, 0.0], "optB88-vdW": [0.0, 0.0, 0.0], "RPBE": [0.0, 0.0, 0.0], "range": [0.0, 0.0, 0.0], "range_without_RPBE": [0.0, 0.0, 0.0]}}}, "in_rev-vdW-DF2": {"apart": {"AlH2Cl*": "Al to 2 Al and 2 Ni; H to 1 Ni; H to 1 Al", "AlHCl*": "Al to 2 Al and 2 Ni; H to 1 Ni", "H*": "H to 1 Al and 2 Ni"}, "along_the_path": {"before": {"eV_against_the_top_on_the_structures_mesh": -0.02, "parting_Al1–H3_Å": 1.92, "bonded": "Al to 2 Al and 2 Ni; H to 1 Ni (×2)"}, "top": {"eV_against_the_top_on_the_structures_mesh": 0.0, "parting_Al1–H3_Å": 2.25, "bonded": "Al to 2 Al and 2 Ni; H to 1 Ni (×2)"}, "after": {"eV_against_the_top_on_the_structures_mesh": -0.18, "parting_Al1–H3_Å": 3.03, "bonded": "Al to 2 Al and 2 Ni; H to 2 Ni; H to 1 Ni"}}, "at_the_top": {"bonds_to_the_slab_Å": {"Al1–Ni(s)": [2.33, 2.35], "Al1–Al(s)": [2.77, 2.87], "H3–Ni(s)": [1.53], "H4–Ni(s)": [1.54]}, "own_bonds_Å": {"Al1–Cl2": 2.1, "Al1–H4": 1.89}, "bader_charge_e": 0.2, "bader_charges_e": {"Al1": 1.73, "Cl2": -0.8, "H3": -0.31, "H4": -0.42}, "work_function_eV": {"clean": 4.89, "with_it": 5.15}, "d_band_centre_of_the_bonded_atoms_when_clean_eV": -1.53, "largest_move_of_a_slab_atom_Å": 0.24, "wavenumbers_cm-1": "292i 40 64 125 184 219 246 293 557 772 1667 1711", "structure_Å": "Al1 0.00 0.00 1.80; Cl2 0.09 0.18 3.89; H3 0.78 2.05 1.28; H4 -1.17 -1.47 1.57; Al(s) -1.81 1.20 -0.07; Al(s) 1.66 -1.23 -0.04; Ni(s) 0.79 1.24 -0.01; Ni(s) -0.96 -1.24 0.05"}}, "notes": ["No barrier was sought between the gas and its adsorbed state.", "In r²SCAN+rVV10 the top lies below the reactants or the products, so the barrier is only the rise to the higher of those."], "run_times": ["a search for a fragment's poses with the learned potential PET-MAD (68 atoms): 168 s on 16 vCPUs (AMD EPYC).", "a search for a step's saddles with the learned potential PET-MAD (68 atoms): 495 s on 16 vCPUs (AMD EPYC).", "rev-vdW-DF2 search for a saddle and its ends in our DFT code, with the learned potential PET-MAD choosing the steps, 2 runs (68 atoms): 184 to 391 s each on 16 vCPUs (AMD EPYC).", "rev-vdW-DF2 relaxation of a slab in our DFT code (64 atoms): 23 s on 16 vCPUs (AMD EPYC).", "rev-vdW-DF2 single point on a slab in our DFT code, with a search for lower electronic states, 3 runs (64 to 68 atoms): 11 to 226 s each on 16 vCPUs (AMD EPYC).", "r²SCAN+rVV10 single point on a slab in our DFT code, with a search for lower electronic states, 2 runs (64 to 68 atoms): 71 to 108 s each on 16 vCPUs (AMD EPYC).", "optB88-vdW single point on a slab in our DFT code, with a search for lower electronic states, 2 runs (64 to 68 atoms): 18 to 49 s each on 16 vCPUs (AMD EPYC).", "RPBE single point on a slab in our DFT code, with a search for lower electronic states, 2 runs (64 to 68 atoms): 17 to 40 s each on 16 vCPUs (AMD EPYC).", "searches for saddles and their ends with a learned potential, and not DFT (68 atoms): 20 s on one shared H100.", "rev-vdW-DF2 force constants of an adsorbate by finite differences in our DFT code (68 atoms): 274 s on 16 vCPUs (AMD EPYC)."]}